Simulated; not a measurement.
{"reaction": "AsH2Br → AsH + HBr", "what": "Reductive elimination of H–Br from bromoarsine, in the gas", "about": "Each species is calculated as one uncharged molecule in vacuum, in its lowest form found, whatever its form in a real solid, liquid or vapour. Molecules are chosen to fill series, and some have never been made.", "series": ["Reductive elimination of H–Br from MH2Br, in the gas", "Reductive elimination of H–X from AsH2X, in the gas"], "method": {"program": "The DFT code, in Gaussian basis sets, with all electrons and scalar relativity (X2C).", "structures": "Shapes, conformers and spins were searched with the learned potential OrbMol-v2. The lowest few of each spin were then relaxed in PBE0-D3(BJ), which also gave the harmonic vibrations. That used x2c-TZVPPall on C and H, and the energies' basis on other atoms.", "energies": "Single points on those structures, each with a search for lower electronic states, in x2c-TZVPPall (quadruple zeta from K on) with added diffuse functions, and with no counterpoise correction. Open shells are unrestricted, and so is a singlet where that lowers it. Each species has the spin that is lowest in ωB97M-V, which is the main method. ωB97M(2) is a double hybrid.", "CCSD(T)": "On restricted Hartree–Fock orbitals, in x2c-TZVPPall, plus MP2's change on going to x2c-QZVPPall with added diffuse functions. Hf to Hg instead have cc-pwCVTZ-PP and cc-pwCVQZ-PP, with core potentials. The valence is correlated, with any shells just under it, and the rest is frozen. It isn't extrapolated to a complete basis.", "thermal_terms": "An ideal gas at 1 bar, of rigid rotors with PBE0-D3(BJ)'s unscaled harmonic vibrations. The entropy of modes under about 100 cm⁻¹ is damped by Grimme's formula. Only one conformer counts, so entropies and free energies of floppy molecules are rough. All the methods share these terms, and the spin–orbit shift.", "charges_and_bond_orders": "Intrinsic charges and spin populations come from the DFT code's own form of intrinsic atomic orbitals, and bond orders are Wiberg–Mayer indices in similar orbitals.", "spin_orbit_coupling": "Only degenerate radicals' first-order lowering is counted, from their PBE0 orbitals, or for a free atom from the DFT code's built-in PBE atom."}, "check_against_measurements": "This reaction counts as unchecked, as the check had too few cases like it. On 16 measured enthalpies of reductive elimination (of H2, CH4, SiH4 or a halogen, mostly from groups 13 and 14), ωB97M-V is off by a mean of 11 kJ/mol (3.7%), and passes the marks that were set beforehand.", "check_of_the_search": "Of 139 random reactions that were searched again, with 2.5 times the effort and other random starts, 0 of 263 species and 2 of 32 saddles came out over 4 kJ/mol lower. The largest fall in a barrier was 41 kJ/mol (13%). The reaction enthalpies moved by a mean of 0.1 kJ/mol (0.04%). That leaves out 1 whose repeat hadn't ended.", "doubts": ["Some of these results are doubtful; see the notes after them."], "products_less_reactants": {"enthalpy_at_298_K_kJ_per_mol": {"ωB97M-V": 180.1, "PBE0-D3(BJ)": 188.6, "r²SCAN-D4": 185.0, "ωB97M(2)": 186.4, "CCSD(T)": 175.2}, "agreement": "The 5 values agree on its sign. They span 13 kJ/mol, or 7% of ωB97M-V's.", "its_parts_kJ_per_mol": {"ωB97M-V electronic energy": 188.3, "spin–orbit shift": -0.7, "PBE0-D3(BJ) zero-point energy": -13.6, "heating to 298 K": 6.3}, "PBE0-D3(BJ)_entropy_at_298_K_J_per_mol_K": 126, "ωB97M-V_Gibbs_energy_at_1_bar_kJ_per_mol": {"298 K": 143, "500 K": 117, "700 K": 91}, "D3(BJ)_dispersion's_part_of_PBE0's_value_kJ_per_mol": 4.9}, "barrier": {"path": "One step, in the reactant's spin, in which a hydrogen moves from the centre to the ligand, which leaves. No other mechanism was searched, and one may be faster. No saddle in the product's spin was searched, nor the crossing to it, so the real rate may be higher or lower by powers of ten.", "search": "It's the lowest found in 16 tries with the learned potential OrbMol-v2, refined in ωB97M-V. It was followed downhill to both sides in ωB97M-V too.", "check_against_measurements": "This reaction counts as unchecked, as the check had too few cases like it. A check on 9 measured activation energies (of β-hydride elimination from alkyls of B, Al and Ga, and of the decay of SiH4, Si2H6 and GeH4) missed its marks, as only 5 gave a saddle in PBE0. With ωB97M-V added for such saddles, 9 of the same cases give one, and ωB97M-V is off by a mean of 10 kJ/mol (6.3%), and most on Si2H6, whose saddle lies under its products. Its changes between like molecules are 83% off, and too few are clear for a verdict.", "notes": ["PBE0-D3(BJ) gave no saddle here that could be followed down to both sides, so for this barrier the structures and vibrations of the saddle and the reactants are ωB97M-V's.", "The saddle is a singlet, and leads to products of that spin or to their complex. Reaching the triplet product needs a change of spin, and a saddle in that spin may lie lower."], "from_the_separate_reactants_to_the_saddle_without_tunnelling": {"enthalpy_at_298_K_kJ_per_mol": {"ωB97M-V": 227.7, "PBE0-D3(BJ)": 219.7, "r²SCAN-D4": 211.9, "ωB97M(2)": 238.8, "CCSD(T)": 237.2}, "agreement": "The 5 values agree on its sign. They span 27 kJ/mol, or 12% of ωB97M-V's.", "its_parts_kJ_per_mol": {"ωB97M-V electronic energy": 241.6, "spin–orbit shift": 0.0, "ωB97M-V zero-point energy": -15.2, "heating to 298 K": 1.3}, "ωB97M-V_entropy_at_298_K_J_per_mol_K": 17, "ωB97M-V_Gibbs_energy_at_1_bar_kJ_per_mol": {"298 K": 223, "500 K": 219, "700 K": 216}, "D3(BJ)_dispersion's_part_of_PBE0's_value_kJ_per_mol": 0.0}, "saddle_in_ωB97M-V_with_PBE0's_charges_and_orders": {"imaginary_wavenumber_cm⁻¹": 587, "breaking": [{"bond": "As–H", "length_Å": 1.901, "order": 0.35}, {"bond": "As–Br", "length_Å": 2.995, "order": 0.41}], "forming": [{"bond": "Br–H", "length_Å": 1.545, "order": 0.63}], "moving_hydrogen's_intrinsic_charge_e": 0.12, "centre's_intrinsic_charge_e": 0.05, "atoms_Å": "As 0.000 0.000 0.000; H 1.011 -1.241 1.026; H 0.741 1.115 0.712; Br 0.579 -1.597 2.467"}}, "rates": {"method": "Transition-state theory for this one path, with no tunnelling or recrossing. It's capped where the step or its reverse would outrun the collisions of hard spheres 5 Å across. No saddle in the product's spin was searched, nor the crossing to it, so the real rate may be higher or lower by powers of ten. It's the forward rate alone, in the high-pressure limit, so a small molecule at a reactor's pressure can be far slower, and a surface far faster. The rates aren't checked against measurements, and an error of 10 kJ/mol changes one 8-fold at 300 °C. The methods share their entropies, whose error can be tenfold too, and isn't in the spread.", "200 °C": {"log10_of_the_rate_per_s": {"ωB97M-V": -11.3, "PBE0-D3(BJ)": -10.4, "r²SCAN-D4": -9.5, "ωB97M(2)": -12.5, "CCSD(T)": -12.3}, "spread_across_methods_in_powers_of_ten": 3.0, "in_ωB97M-V": {"set_by": "the saddle", "ΔH_kJ_per_mol": 228, "log10_of_the_prefactor_of_exp(−ΔH/RT)_per_s": 13.9}}, "300 °C": {"log10_of_the_rate_per_s": {"ωB97M-V": -6.8, "PBE0-D3(BJ)": -6.1, "r²SCAN-D4": -5.4, "ωB97M(2)": -7.8, "CCSD(T)": -7.7}, "spread_across_methods_in_powers_of_ten": 2.5, "in_ωB97M-V": {"set_by": "the saddle", "ΔH_kJ_per_mol": 228, "log10_of_the_prefactor_of_exp(−ΔH/RT)_per_s": 14.0}}, "400 °C": {"log10_of_the_rate_per_s": {"ωB97M-V": -3.6, "PBE0-D3(BJ)": -3.0, "r²SCAN-D4": -2.4, "ωB97M(2)": -4.5, "CCSD(T)": -4.4}, "spread_across_methods_in_powers_of_ten": 2.1, "in_ωB97M-V": {"set_by": "the saddle", "ΔH_kJ_per_mol": 228, "log10_of_the_prefactor_of_exp(−ΔH/RT)_per_s": 14.1}}}, "species": [{"species": "AsH2Br", "name": "bromoarsine", "formula": "H2AsBr", "spin": "singlet", "starts_relaxed": {"by the learned potential": 16, "by DFT, until clearly higher": 3}, "in_PBE0-D3(BJ)": {"bonds_to_the_centre": [{"ligand": "H", "count": 2, "distances_Å": {"As–H": 1.522}, "bond_order": 0.98, "relaxed_force_constant_N_per_m": 279, "ligand's_intrinsic_charge_e": -0.01}, {"ligand": "Br", "count": 1, "distances_Å": {"As–Br": 2.345}, "bond_order": 0.95, "relaxed_force_constant_N_per_m": 198, "ligand's_intrinsic_charge_e": -0.25}], "angles_degrees": {"Br–As–H": [95], "H–As–H": [91]}, "centre's_charge_e": {"intrinsic": 0.26, "Bader": 0.91}, "dipole_moment_D": 1.82, "highest_filled_level_eV": -7.65, "orbital_gap_eV": 5.87, "zero_point_energy_kJ_per_mol": 42.5, "entropy_at_298_K_J_per_mol_K": 280, "strongest_harmonic_infrared_bands_[cm⁻¹,km/mol]": [[295, 18], [723, 18], [996, 13], [2180, 78], [2194, 78]], "atoms_Å": "As 0.000 0.000 0.000; H 1.325 -0.681 -0.313; H 0.721 1.295 0.345; Br -0.100 -0.768 2.213"}}, {"species": "AsH", "name": "arsenic monohydride", "formula": "HAs", "spin": "triplet", "⟨S²⟩_in_ωB97M-V": 2.004, "spins_tried": ["singlet", "triplet"], "starts_relaxed": {"by the learned potential": 18, "by DFT, until clearly higher": 2}, "in_PBE0-D3(BJ)": {"bonds_to_the_centre": [{"ligand": "H", "count": 1, "distances_Å": {"As–H": 1.528}, "bond_order": 1.0, "relaxed_force_constant_N_per_m": 274, "ligand's_intrinsic_charge_e": -0.01}], "centre's_charge_e": {"intrinsic": 0.01, "Bader": 0.28}, "centre's_intrinsic_spin_population": 2.05, "dipole_moment_D": 0.14, "highest_filled_level_eV": -6.99, "orbital_gap_eV": 4.14, "zero_point_energy_kJ_per_mol": 12.9, "entropy_at_298_K_J_per_mol_K": 208, "strongest_harmonic_infrared_bands_[cm⁻¹,km/mol]": [[2162, 119]], "atoms_Å": "As 0.000 0.000 0.000; H -1.428 -0.419 0.349"}}, {"species": "HBr", "name": "hydrogen bromide", "formula": "HBr", "smiles": "Br", "spin": "singlet"}], "notes_on_the_results": {"doubts": ["In ωB97M-V, the saddle is a mixture of spins (⟨S²⟩ is 0.69, against 0.00 for a pure singlet), and its energy isn't corrected for that."]}, "run_times": ["search over shapes, conformers and spins, with the learned potential OrbMol-v2, 3 runs (2 to 4 atoms): 10 to 13 s each on 4 vCPUs (AMD EPYC).", "PBE0-D3(BJ) relaxations and vibrations, in the DFT code, 3 runs (2 to 4 atoms): 6 to 79 s each on 4 vCPUs (AMD EPYC).", "single points in four functionals, with PBE0's charges and bond orders, in the DFT code, 5 runs (2 to 4 atoms): 10 to 39 s each on 4 vCPUs (AMD EPYC).", "CCSD(T) in a triple-zeta basis, and MP2 in a quadruple-zeta one, in the DFT code, 3 runs (4 atoms): 11 to 13 s each on 8 vCPUs (AMD EPYC).", "CCSD(T) in a triple-zeta basis, and MP2 in a quadruple-zeta one, in the DFT code, 2 runs (2 atoms): 3 to 4 s each on 4 vCPUs (AMD EPYC).", "search for the saddle point, with the learned potential OrbMol-v2 (4 atoms): 53 s on 4 vCPUs (AMD EPYC).", "PBE0-D3(BJ) saddle search and vibrations, in the DFT code (4 atoms): 255 s on 4 vCPUs (AMD EPYC).", "ωB97M-V saddle search, relaxations and vibrations, in the DFT code (4 atoms): 582 s on 4 vCPUs (AMD EPYC)."]}